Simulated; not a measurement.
{"formula": "RbLiUCl6", "space_group": "P-31c", "property": "orbital make-up of the electronic states", "method": {"name": "r²SCAN+U (U = 1 eV on uranium), with Löwdin's projections of the states", "program": "dft", "known_error": "We haven't tested it with a U on an f shell, and without a U another choice of orbitals often changes a share by 10 to 60% of itself, and typically moves a centre by 0.1 eV, or by 0.3 for an early metal's d and 0.7 for a metal's p."}, "notes": ["The DFT code projects the states on free atoms' orbitals, made orthogonal by Löwdin's method, and our own script averages over energy, so counts and shares are approximate.", "A shell's centre is the mean energy of the middle 80% of its filled states, over all its element's atoms, and its marks are the means around their 10% and 90% points. Its count includes its share of the bonds, so a formally empty shell has one too.", "Energies are from the valence-band top, and states are counted down to −12 eV, or −17 for Rb 4p, U 6d and Cl 3p. A shell may have gaps between its marks, so its centre is a mean and needn't be a level. Weight in a distant band can pull a mark far out, and the centre too.", "The U lowers the filled states of the shell that it acts on and raises the empty ones, so these figures depend on its size.", "In reality the 5f states of U are much changed by spin–orbit coupling and by correlation, which are left out, so their figures are only a rough guide.", "The shares of the highest filled and the lowest empty state are means over any states that are degenerate with them. Those within 0.3 eV can differ, since a flatter band nearby can outweigh that state.", "The rest of the states lies in shells that aren't named, such as most elements' outer s, or in no orbital, as between the atoms. Most metals' empty p shells aren't projected on, so their neighbours' counts and shares take in part of that weight.", "The d shell of U is wide enough to take in part of the neighbours' states, so its weight in the filled states can be too high.", "These states are calculated without spin–orbit coupling, which would split Rb 4p.", "The remaining notes are on the crystal's structure and ground state.", "The ground state's moments on uranium are the spins alone, without the orbital moments that spin–orbit coupling brings. The real moments on uranium, and their order, may be quite different, or they may vanish.", "In our tests on UO₂, CeO₂ and CeF₃, the gap in r²SCAN+U was about 1 to 3 eV too narrow (against the measured gaps in Chen and Kaltsoyannis, J. Phys. Chem. C 126, 11426, 2022; Lukens et al., Chemical Science, 2023; and Itoh et al., Journal of Luminescence, 2009).", "With spin–orbit coupling a gap in r²SCAN+U is usually too narrow, so it needn't be nearer the real one than the gap without.", "r²SCAN+U can choose the wrong magnetic order, or give one to a crystal that really has none."], "caution": "The crystal's structure or ground state is in some doubt; see the notes after the results.", "structure": {"cell": {"a": 6.761, "c": 14.709}, "sites": [["Rb", "2b", 0, 0, 0], ["Li", "2c", "1/3", "2/3", 0.25], ["U", "2d", "2/3", "1/3", 0.25], ["Cl", "12i", -0.0036, 0.3671, 0.6471]], "relaxed_in": "r²SCAN+U (U = 1 eV on uranium)", "starting_structure": "a calculated one from the Alexandria database"}, "values": {"filled_shells": {"Rb 4p": {"electrons_per_atom": 6.0, "centre_eV": -9.61, "lower_mark_eV": -9.7, "upper_mark_eV": -9.6}, "U 6d": {"electrons_per_atom": 2.1, "centre_eV": null, "lower_mark_eV": null, "upper_mark_eV": -2.5}, "U 5f": {"electrons_per_atom": 2.7, "centre_eV": -0.75, "lower_mark_eV": -2.3, "upper_mark_eV": 0.0}, "Cl 3p": {"electrons_per_atom": 5.4, "centre_eV": -2.38, "lower_mark_eV": -3.4, "upper_mark_eV": -1.6}}, "shares_within_0.3_eV_of_the_valence_band_top_percent": {"U 5f": 85, "Cl 3p": 14, "the rest": 1}, "shares_within_0.3_eV_of_the_conduction_band_bottom_percent": {"U 5f": 86, "Cl 3p": 12, "the rest": 2}, "shares_of_the_highest_filled_state_percent": {"U 5f": 83, "Cl 3p": 16, "the rest": 1}, "shares_of_the_lowest_empty_state_percent": {"U 5f": 88, "Cl 3p": 10, "the rest": 2}, "other_spins_edge_below_the_valence_band_top_eV": 1.53, "other_spins_edge_above_the_conduction_band_bottom_eV": 0.92, "top_and_bottom_have_opposite_spins": false}, "ground_state": {"method": "r²SCAN+U", "program": "dft", "energy_above_hull_meV_per_atom": 4, "magnetic_order": "ferromagnetic", "kind_of_order_is_decided_in_this_method": false}, "notes_on_the_results": {"notes": ["Part of U 6d lies far down, among the s bands, which pull its lower mark down to −14.7 eV, and can pull its centre too, which comes out at −5.24 eV, so neither is given as a value.", "The highest energy at which Rb 4p holds most of the states is −9.57 eV, and the next band begins 5.95 eV above that.", "The remaining notes are on the crystal's structure and ground state.", "The magnetic order is undecided, since the lowest states are too close to rank with confidence.", "The electrons with a U may settle in several states, and this is the lowest that a search found in this cell."]}, "run_times": {"this_property": ["r²SCAN+U single point with density of states (18 atoms, 75 k-points, 400-point k-mesh for the density of states, spin-polarised): 57 s on 16 vCPUs (AMD EPYC)."]}}